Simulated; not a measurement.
{"fragment": "RhCl3", "formula": "RhCl3", "face": "Rh(211)", "about": "Part of a network of reactions for the thermal atomic layer deposition of Rh on itself. The slab was cut from the crystal at rev-vdW-DF2's lattice (a = 3.811 Å), and is 8.4 Å thick, with its lowest 50% of atoms held. It has (111) terraces three atoms wide, between (100) steps. In rev-vdW-DF2's tests of this slab with Cl, CO and an adatom, a finer k-mesh than the energies' moved an energy of adsorption by up to 0.02 eV (1.3%), a wider cell (where the site was the same) by 0.006 eV (0.4%), and more held layers by 0.03 eV (1.7%), where the percentages are of those energies' mean size. The clean slab has no moment in rev-vdW-DF2, but r²SCAN+rVV10 has a magnetic state that is 2 meV an atom lower, which isn't used.", "method": "Plane-wave PAW DFT. rev-vdW-DF2 made the structures and vibrations, from starts that learned potentials proposed, and r²SCAN+rVV10, optB88-vdW and RPBE are single points on those structures. optB88-vdW is close kin to rev-vdW-DF2, so their agreement shows little, and RPBE has no dispersion, so it binds large fragments too weakly. A star marks what is adsorbed. Each fragment is alone in its cell on a clean face, where a film that grows is crowded and rough. Energies are electronic, with no zero-point energy unless they say so. The slab is Rh72, with its lowest 36 atoms held, in a cell of 1.07 nm² by 25 Å, with a dipole correction. Its k-mesh is 2×2 shifted for structures and 3×3 for energies, which are extrapolated from a Gaussian smearing of 0.2 eV. Each energy had a search for lower electronic states. rev-vdW-DF2's also tested for a magnet, and the other methods have spin only where it found one. Free molecules and solids were relaxed in rev-vdW-DF2 too, in cells and meshes of their own, and each method has one cutoff for them and the slab. Atoms count as bonded within 1.22 times the sum of their covalent radii plus 0.1 Å, and hollows of different stacking aren't told apart. Wavenumbers are with the slab held still, so by the reduced mass the stretch of a bond to one of its atoms is too low, by up to about half where that atom is much the lighter.", "search": "The learned potential PET-MAD relaxed 112 starts, which were made by bringing the free molecule down onto the face, and as that could put its centre on the slab, 48 more that were docked. It then tried 64 changes to the lowest. Another learned potential relaxed 144 more starts. DFT relaxed 5 of the proposed structures.", "known_errors": ["Against 9 binding energies of H, O and small molecules on Ru, Rh and Ir, derived from measurements, the mean absolute error was 0.33 eV (29% of the mean size) in rev-vdW-DF2, 0.49 (43%) in r²SCAN+rVV10, 0.33 (29%) in optB88-vdW and 0.29 (25%) in RPBE. In rev-vdW-DF2, all of them were too strong. RPBE's error is mostly that of NH₃ and two alkanes, which it binds too weakly or not at all. In rev-vdW-DF2, 7 differences between them of over 0.2 eV (0.61 on average) were 25% off, and 100% had the right sign. So rev-vdW-DF2 missed our pass mark (0.2 eV and 25%, with differences under 50% off and 85% right in sign). Trends between faces are barely tested. No measured case had a halogen, a precursor or a large ligand, or was on Mo or a compound.", "In all 26 whole reactions that were checked against tabulated enthalpies (of metal halides, carbonyls and RuO₄), all four methods put the way from the gaseous precursor to the film too far uphill, by a mean 1.6 to 1.9 eV a molecule (47% to 57% of the mean size). Their spread doesn't show this error, and how it's shared among the steps is unknown.", "A random 75 early fragments were searched again, about three times as hard and from another seed. In rev-vdW-DF2 that found a state over 0.1 eV lower (3% of a mean formation energy) in 6 of them, by at most 0.8 eV. The larger ones among them had had about 50 to 65 starts on PET-MAD, where later ones have 112."], "first_starts_that_became_something_else_on_PET-MAD": {"RhCl2* + Cl*": 67, "RhCl* + 2 Cl*": 14}, "adsorption_energy_eV": {"reaction": "RhCl3(g) → RhCl3*", "unpaired_electrons_in_the_gas": 2, "rev-vdW-DF2": -6.21, "r²SCAN+rVV10": -6.7, "optB88-vdW": -6.12, "RPBE": -4.25, "range": "2.45 eV, 42% of their mean size (0.58 eV without RPBE)", "signs": "agree"}, "formation_energy_eV": {"reaction": "Rh(solid) + 3 HCl(g) → RhCl3* + 1.5 H2(g)", "rev-vdW-DF2": -3.56, "r²SCAN+rVV10": -4.1, "optB88-vdW": -3.67, "RPBE": -2.03, "range": "2.07 eV, 62% of their mean size (0.54 eV without RPBE)", "signs": "agree"}, "desorption": {"about": "Whole, by detailed balance with an ideal gas, assuming that every collision sticks with no barrier, on 15 sites a nm². It may react sooner. The adsorbate's atoms vibrate harmonically on a rigid slab, with imaginary modes and those under 50 cm⁻¹ raised to that, which understates the entropy of what is loosely bound.", "°C": [200, 300, 400], "rev-vdW-DF2_zero_point_change_on_adsorbing_eV": 0.02, "free_energy_of_adsorption_at_10_Pa_eV": {"rev-vdW-DF2": [-4.78, -4.49, -4.21], "r²SCAN+rVV10": [-5.27, -4.98, -4.7], "optB88-vdW": [-4.68, -4.4, -4.11], "RPBE": [-2.82, -2.53, -2.25]}, "log10_rate_constant_per_s": {"rev-vdW-DF2": [-47.2, -35.8, -27.9], "r²SCAN+rVV10": [-52.3, -40.1, -31.5], "optB88-vdW": [-46.1, -34.9, -27.1], "RPBE": [-26.3, -18.6, -13.2], "range": [26.0, 21.5, 18.3], "range_without_RPBE": [6.2, 5.2, 4.4]}}, "in_rev-vdW-DF2": {"bonded": "Rh to 5 Rh; Cl to 2 Rh; Cl to 1 Rh (×2)", "bonds_to_the_slab_Å": {"Rh1–Rh(s)": [2.6, 2.6, 2.62, 2.74, 2.74], "Cl2–Rh(s)": [2.42, 2.42], "Cl3–Rh(s)": [2.4], "Cl4–Rh(s)": [2.4]}, "own_bonds_Å": {"Rh1–Cl2": 2.5, "Rh1–Cl3": 2.48, "Rh1–Cl4": 2.48}, "bader_charge_e": -0.84, "bader_charges_e": {"Rh1": 0.34, "Cl2": -0.38, "Cl3": -0.4, "Cl4": -0.4}, "work_function_eV": {"clean": 5.15, "with_it": 5.38}, "d_band_centre_of_the_bonded_atoms_when_clean_eV": -1.79, "largest_move_of_a_slab_atom_Å": 0.1, "wavenumbers_cm-1": "53 66 97 105 132 136 173 175 185 204 210 240", "poses_and_their_eV_above_it_on_the_structures_mesh": [["Rh to 5 Rh; Cl to 2 Rh; Cl to 1 Rh (×2)", 0.0], ["Rh to 5 Rh; Cl to 1 Rh (×2); Cl to 2 Rh", 0.0], ["Rh to 4 Rh; Cl to 1 Rh; Cl to 2 Rh (×2)", 0.26], ["Rh to 4 Rh; Cl to 2 Rh (×2); Cl to 1 Rh", 0.26]], "structure_Å": "Rh1 0.00 0.00 0.77; Cl2 -1.36 -1.67 2.04; Cl3 -0.62 2.28 1.53; Cl4 2.36 -0.15 1.53; Rh(s) -1.09 0.82 -1.44; Rh(s) 1.02 -0.91 -1.44; Rh(s) 1.35 1.65 -0.75; Rh(s) -0.37 -2.62 0.06; Rh(s) -2.50 -0.88 0.06; Rh(s) -0.76 3.34 -0.62; Rh(s) 3.43 -0.07 -0.62"}, "doubts": ["Some of these results are doubtful; see the notes after them."], "notes_on_the_results": {"doubts": ["In DFT 1 of its 5 starts didn't stay whole, and the lowest of those became RhCl2* + Cl*, so this minimum may be a high and short-lived one, whose energy is no guide to how strongly the face binds it."]}, "run_times": ["a search for a fragment's poses with the learned potential PET-MAD (76 atoms): 755 s on 16 vCPUs (AMD EPYC).", "relaxations with a learned potential, and not DFT (76 atoms): 40 s on one shared H100.", "rev-vdW-DF2 relaxation of a slab, 6 runs (72 to 76 atoms): 34 to 224 s each on 16 vCPUs (AMD EPYC, Intel Xeon).", "rev-vdW-DF2 single point on a slab, with a search for lower electronic states, 3 runs (72 to 76 atoms): 25 to 384 s each on 16 vCPUs (AMD EPYC).", "r²SCAN+rVV10 single point on a slab, with a search for lower electronic states, 2 runs (72 to 76 atoms): 122 to 258 s each on 16 vCPUs (AMD EPYC, Intel Xeon).", "optB88-vdW single point on a slab, with a search for lower electronic states, 2 runs (72 to 76 atoms): 38 to 45 s each on 16 vCPUs (AMD EPYC).", "RPBE single point on a slab, with a search for lower electronic states, 2 runs (72 to 76 atoms): 29 to 79 s each on 16 vCPUs (AMD EPYC).", "rev-vdW-DF2 force constants of an adsorbate by finite differences in the DFT code (76 atoms): 390 s on 16 vCPUs (AMD EPYC)."]}